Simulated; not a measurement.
{"formula": "Sr3CaFe4O12", "space_group": "P4/mmm", "property": "magnetic ground state among collinear orders", "method": {"name": "r²SCAN+U (U = 2.5 eV on Fe)", "program": "dft", "known_error": "On oxides and halides with a U in our tests, it told rightly whether a magnet has a net moment or is an antiferromagnet in 158 of 184, missed measured ordered moments by 0.3 μB on average, and gave an order to 10 of 11 that really have none. Its competing phases and elements may have used any of our builds. Put on one zero, their energies agreed within 0.13 meV per atom in nine of ten, but about one magnetic run in fifty ended in another state."}, "notes": ["The moments are spins alone, and a site's is that within a sphere whose radius is about 0.4 of its atom's shortest bond.", "A label such as O1 counts that element's sites, in the structure's order.", "The polarisation is averaged over about 0.1 eV."], "caution": "Some of these results are doubtful; see the notes after them.", "values": {"magnetic_order": "ferromagnetic", "kind_of_order_is_decided_in_this_method": true, "net_moment_μB_per_formula_unit": 16.0, "magnetisation_T": 0.83, "site_moments_μB": {"Fe": 3.47, "O1": 0.06, "O2": 0.07, "O3": 0.06}, "spin_polarisation_at_fermi_level_percent": 99, "whole_band_gap_of_the_insulating_spin_eV": 1.05, "list_of_orders": [{"order": "parallel spins", "energy_meV_per_magnetic_atom": 0}, {"order": "spins opposed in none of the Fe–Fe pairs at 3.81 Å, none at 3.83 Å and all at 3.86 Å", "energy_meV_per_magnetic_atom": 23}, {"order": "spins opposed in all of the Fe–Fe pairs at 3.81 Å, none at 3.83 Å and none at 3.86 Å", "energy_meV_per_magnetic_atom": 29}, {"order": "spins opposed in all of the Fe–Fe pairs at 3.81 Å, none at 3.83 Å and all at 3.86 Å", "energy_meV_per_magnetic_atom": 104}, {"order": "spins opposed in all of the Fe–Fe pairs at 3.81 Å, all at 3.83 Å and all at 3.86 Å", "energy_meV_per_magnetic_atom": 390}]}, "structure": {"cell": {"a": 5.417, "c": 7.673}, "sites": [["Sr", "1a", 0, 0, 0], ["Sr", "1b", 0, 0, 0.5], ["Sr", "1c", 0.5, 0.5, 0], ["Ca", "1d", 0.5, 0.5, 0.5], ["Fe", "4i", 0, 0.5, 0.2516], ["O", "2e", 0, 0.5, 0.5], ["O", "2f", 0, 0.5, 0], ["O", "8r", 0.252, 0.252, 0.2535]], "relaxed_in": "r²SCAN+U (U = 2.5 eV on Fe)", "starting_structure": "a calculated one from the Materials Project"}, "ground_state": {"method": "r²SCAN+U", "program": "dft", "energy_above_hull_meV_per_atom": 13}, "notes_on_the_results": {"notes": ["By their coarse meshes of k-points, the list's energies can be several meV off.", "The pairs that O bridges at over 140° are Fe–O–Fe at 3.81 to 3.86 Å (179 to 180°).", "This is the lowest state found from 13 collinear starts. The list's distances and energies, per Fe, are from rougher runs with fewer k-points, on the structure relaxed from parallel spins. With the two compared states relaxed and with the full k-points, the best other state lies 22 meV per Fe higher. The best other state turns over less often than the simplest orders do, as with two layers up and two down, or unevenly, as with one spin in four. Against parallel spins, the lowest of the simplest lies at +96 meV per Fe with the full k-points. The list leaves out further states, from +104 up.", "The electrons with a U may settle in several states, and this is the lowest that a search found in this cell.", "It is a half-metal, with its gap in the minority spin.", "The crystal comes out as a metal with its U, which suits insulators: a U favours moments, and an order of charges or orbitals that would open a gap can be missed."]}}